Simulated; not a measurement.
{"formula": "Cm4O3Br4", "space_group": "Pmm2", "property": "electric field gradients and quadrupole couplings", "method": {"name": "r²SCAN+rVV10", "program": "dft", "known_error": "In our tests on 74 crystals, none a known magnet or with a U, 83 quadrupole couplings lay typically 10% from the measured ones, but small ones can be far off, and in four salts with nearly degenerate d orbitals Fe's Mössbauer splittings were mostly 1.6 to 3 times too large."}, "notes": ["The gradients are for atoms at rest. Vzz is the tensor's principal value of largest size. A coupling is the size of eQVzz/h, for the isotope's tabulated quadrupole moment Q (Stone, IAEA, INDC(NDS)-0833, 2021). A site's number counts its element's sites in the structure's order.", "Spin–orbit coupling is left out, which can move the gradients at and beside Cm. In our tests it moved some heavy elements' by next to nothing, and Bi's in Bi₂Se₃ by over half.", "The gradients are those of the magnetic state, whose order, uneven filling of the orbitals or slight distortion can give a site a gradient or an asymmetry that the structure's symmetry forbids. Where it makes a site's atoms differ, the largest is given. An NQR line leaves out the hyperfine field of that order, which would split it.", "The remaining notes are on the crystal's structure and ground state.", "Nearly all the compounds of Cm from which the hull is built are copies of like elements' compounds, so a missing competing phase is likelier than usual.", "r²SCAN+rVV10 can choose the wrong magnetic order, or give one to a crystal that really has none."], "caution": "Some of these results are doubtful; see the notes after them.", "structure": {"cell": {"a": 3.888, "b": 7.791, "c": 8.07}, "sites": [["Cm", "1a", 0, 0, 0], ["Cm", "1b", 0, 0.5, 0.0092], ["Cm", "2h", 0.5, 0.2523, 0.6988], ["O", "1c", 0.5, 0, 0.8502], ["O", "2g", 0, 0.2591, 0.8517], ["Br", "1a", 0, 0, 0.508], ["Br", "1b", 0, 0.5, 0.507], ["Br", "2h", 0.5, 0.2468, 0.1967]], "relaxed_in": "r²SCAN+rVV10", "starting_structure": "a guess, made by putting other elements into another crystal's structure, with its cell estimated from like compounds, by learned potentials and a fit to DFT's volumes"}, "values": {"sites": {"Cm1": {"Vzz_1e21_V_per_m2": null}, "Cm2": {"Vzz_1e21_V_per_m2": null}, "Cm3": {"Vzz_1e21_V_per_m2": null}, "O1": {"Vzz_1e21_V_per_m2": 0.44, "asymmetry": 0.08, "isotope": "17O", "quadrupole_coupling_size_MHz": 0.272, "highest_NQR_line_MHz": 0.081}, "O2": {"Vzz_1e21_V_per_m2": -0.169, "asymmetry": 1.0, "isotope": "17O", "quadrupole_coupling_size_MHz": 0.105, "highest_NQR_line_MHz": 0.028}, "Br1": {"Vzz_1e21_V_per_m2": -5.12, "asymmetry": 0.48, "Vzz_axis": "along c", "isotope": "79Br", "quadrupole_coupling_size_MHz": 38.2, "highest_NQR_line_MHz": 19.8}, "Br2": {"Vzz_1e21_V_per_m2": -3.95, "asymmetry": 0.28, "Vzz_axis": "along c", "isotope": "79Br", "quadrupole_coupling_size_MHz": 29.5, "highest_NQR_line_MHz": 15.0}, "Br3": {"Vzz_1e21_V_per_m2": -4.55, "asymmetry": 0.05, "Vzz_axis": "along c", "isotope": "79Br", "quadrupole_coupling_size_MHz": 34.0, "highest_NQR_line_MHz": 17.0}}}, "ground_state": {"method": "r²SCAN+rVV10", "program": "dft", "energy_above_hull_meV_per_atom": 13, "magnetic_order": "ferrimagnetic"}, "notes_on_the_results": {"notes": ["In 10²¹ V/m², Vzz comes out as +32.1 (asymmetry 0.35) at Cm1, −42.0 (asymmetry 0.06) at Cm2 and +33.3 (asymmetry 0.69) at Cm3. That isn't given as a value, since the f shell may be partly filled, and this calculation can't be relied on for which of its orbitals are filled.", "By Löwdin's projections, Br1's p orbital along the axis of Vzz holds 1.82 electrons, and the two across it 1.78 each on average; Br2's p orbital along the axis of Vzz holds 1.81 electrons, and the two across it 1.77 each on average; Br3's p orbital along the axis of Vzz holds 1.81 electrons, and the two across it 1.78 each on average. These counts move charge from anions to cations, so they compare only between sites with like neighbours, and to about 0.03 electron. In our tests an imbalance of under 0.2 electron followed the gradient poorly.", "Where the asymmetry is near 1, Vzz's sign and axis say little.", "The remaining notes are on the crystal's structure and ground state.", "Its opposed Cm moments are equal, as in an antiferromagnet, and it counts as ferrimagnetic only because no symmetry relates their sites.", "At its size, the gap in r²SCAN+rVV10 is typically 20 to 40% too narrow, by our tests, and can be under half the real one."]}, "run_times": {"this_property": ["r²SCAN+rVV10 single point with electric field gradients (11 atoms, 192 k-points, spin-polarised): 24 s on 16 vCPUs (AMD EPYC).", "r²SCAN+rVV10 single point (11 atoms, 192 k-points, spin-polarised): 63 s on 16 vCPUs (Intel Xeon).", "Together these used 23 vCPU-minutes."]}}